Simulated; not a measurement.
{"formula": "Nd3S4", "space_group": "I-43d", "property": "surface energy and work function", "of": {"face": "(1 0 0)", "termination": "half a plane of Nd, with 2 S at 0.63 Å beneath it as cut"}, "method": {"name": "r²SCAN on a slab", "program": "our DFT code", "known_error": "In our r²SCAN tests, work functions were 0.2 eV too low on average and up to 0.7 (37 faces of 16 crystals), and five elements' mean surface energies within 21% of measurement; compounds' are untested."}, "notes": ["The surface stress is rough: in our test on one face of a metal, it went from 0.8 to 1.9 N/m with the mesh and the thickness.", "The cut leaves half of one plane on each side, and a face that ends in a whole plane can have very different values.", "The cut breaks 21.7 Nd–S (2.89 to 3.06 Å) bonds per nm², for the two new faces together.", "The slab is bare and stoichiometric. A learned potential (PET-OMat) chose its cut and starting positions, from which r²SCAN relaxed it. A reconstruction may have been missed, and no other thickness was tried.", "The remaining notes are on the crystal's structure and ground state.", "Nd is calculated as trivalent, with its 4f electrons held in the core, so their moment and levels are left out. Its PAW file is pslibrary's, regenerated with an added f projector that was set by agreement with VASP."], "caution": "The crystal's structure or ground state is in some doubt; see the notes after the results.", "values": {"surface_energy_J_per_m2": 0.82, "work_function_eV": 2.64, "tensile_surface_stress_averaged_over_directions_N_per_m": 0.9, "outer_atoms_move_out_from_slab_middle_A": {"Nd": -0.24}}, "structure": {"cell": {"a": 8.588}, "sites": [["Nd", "12a", 0.375, 0, 0.25], ["S", "16c", 0.0739, 0.0739, 0.0739]], "relaxed_in": "r²SCAN", "starting_structure": "a calculated one from the Materials Project", "slab": {"atoms": 42, "thickness_A": 12.9, "surface_cell": {"a": 8.59, "b": 8.59, "gamma": 90.0}}}, "ground_state": {"method": "r²SCAN", "program": "our DFT code", "energy_above_hull_meV_per_atom": 39, "magnetic_order_without_4f_moments": "none"}, "notes_on_the_results": {"notes": ["Another cut of this face gives 0.82 J/m², as the mean of its two sides.", "Another cut of this face gives 0.72 J/m², as the mean of its two sides.", "The remaining notes are on the crystal's structure and ground state.", "Learned potentials relaxed some other structures of this formula and put them higher, and DFT didn't calculate them, so one may still be lower."]}, "run_times": {"this_property": ["The learned potential PET-OMat, first guess at the structure, which DFT may not use (14 atoms): 9 s on 4 vCPUs (Intel Xeon).", "The learned potential PET-OMat, screening and relaxations of candidate slabs, 3 runs (at most 112 atoms): from 53 s (1 face) to 3.2 min (9 faces) on 16 vCPUs, summing to 5.1 min.", "Our DFT code, r²SCAN relaxation in a fixed cell, 7 runs (cell with vacuum): from 42 s (28 atoms, 25 k-points, 6 steps) to 5.1 min (42 atoms, 25 k-points, 8 steps) on 16 vCPUs, summing to 12 min.", "Our DFT code, r²SCAN single point, 10 runs: from 29 s (14 atoms, 784 k-points) to 4.0 min (42 atoms, 40 k-points, cell with vacuum) on 16 vCPUs, summing to 17 min.", "Our DFT code, r²SCAN single point (14 atoms, 704 k-points): 3.2 min on 4 vCPUs (Intel Xeon).", "Together these used 9.4 vCPU-hours.", "These runs were for 7 cuts of its faces together."]}}